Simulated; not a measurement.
{"formula": "C11H10O3", "space_group": "P2_1", "property": "point defect", "of": {"defect": "C vacancy", "site": ["C", "2a", 0.0067, 0.0001, 0.0682]}, "method": {"name": "DD-RSH-CAM supercell at one k-point, with the atoms held where r²SCAN+rVV10 left them after a search in PBEsol, and corrected for its size", "program": "VASP 6.6.1, with our DFT code for the band gap and the permittivities, and pydefect 0.10.1 for the correction"}, "notes": ["Only the nearest neighbours are listed, so longer bonds may be left out.", "In our tests on nine oxides of Zn, Cd or main-group metals, DD-RSH-CAM's gap was always wider than the measured one, by 0.7 eV on average. So this gap may be too wide, and levels may lie nearer one edge or both than is given.", "The remaining notes are on the crystal's structure and ground state.", "In a crystal of molecules, the gap in r²SCAN+rVV10 was typically 35 to 45% narrower than by G₀W₀ in our tests."], "caution": "Some of these results are doubtful; see the notes after them.", "structure": {"cell": {"a": 7.107, "b": 6.103, "c": 10.294, "beta": 99.34}, "sites": [["C", "2a", 0.0067, 0.0001, 0.0682], ["C", "2a", 0.0017, 0.5, 0.7923], ["C", "2a", 0.058, 0.5159, 0.5076], ["C", "2a", 0.0956, 0.5032, 0.3801], ["C", "2a", 0.1714, 0.481, 0.75], ["C", "2a", 0.2097, 0.9963, 0.0342], ["C", "2a", 0.2024, 0.4715, 0.615], ["C", "2a", 0.2764, 0.4428, 0.3565], ["C", "2a", 0.3842, 0.4126, 0.5898], ["C", "2a", 0.3901, 0.9841, 0.8632], ["C", "2a", 0.4201, 0.3972, 0.4616], ["H", "2a", -0.0144, 0.5377, 0.297], ["H", "2a", 0.0834, 0.0607, 0.4752], ["H", "2a", 0.1325, 0.0081, 0.2744], ["H", "2a", 0.2981, 0.4667, 0.8247], ["H", "2a", 0.301, 0.4314, 0.2555], ["H", "2a", 0.3592, 0.9915, 0.7563], ["H", "2a", 0.4794, 0.1216, 0.9023], ["H", "2a", 0.4607, 0.8304, 0.8955], ["H", "2a", 0.4389, 0.8506, 0.5556], ["H", "2a", 0.4966, 0.3815, 0.6723], ["O", "2a", 0.1309, 0.4998, 0.0206], ["O", "2a", 0.2066, 0.9955, 0.9054], ["O", "2a", 0.3533, 0.9928, 0.116]], "relaxed_in": "r²SCAN+rVV10", "starting_structure": "a measured one from the Crystallography Open Database"}, "values": {"host_band_gap_eV": 3.9, "stable_charges": [0], "further_charges_may_be_stable": true, "transition_levels": []}, "ground_state": {"method": "r²SCAN+rVV10", "program": "our DFT code", "energy_above_hull_meV_per_atom": 234, "magnetic_order": "none"}, "notes_on_the_results": {"notes": ["Charges from +2 to −2 were calculated, in a supercell of 96 atoms whose images lie 9.4 Å apart. There, at one mean-value k-point, away from Γ, VASP relaxed 15 defect structures with PBEsol, and then, with r²SCAN+rVV10, the best at each charge that the defect held. A relaxation stops, often at its first step in the second functional, once it is predicted to gain under 4 meV more in the first or 8 meV in the second, and that gain is counted. One that runs out of steps may have up to 50 meV left. The size correction (after Kumagai and Oba) uses a static permittivity of 3.2 to 5.3 by axis. Of three sites it is on the one that is lowest at a charge of 0, by 0.88 and 1.04 eV in PBEsol. Its other charges were started only there, and on another site its levels may differ. Of the eleven sites that C has, only three were calculated.", "VASP then ran DD-RSH-CAM on two of the defect's structures and on the perfect cell, with the atoms held. Those are the states that were stable in r²SCAN or might become so, and the hybrid hasn't tested any other charge. The valence-band top is the perfect cell's highest level, moved by r²SCAN's step from its k-point to the true top, and the gap of 3.9 eV is DD-RSH-CAM's by our DFT code. DD-RSH-CAM's share of exact exchange falls from 100% at short range to 31% at long range, which is the inverse of the crystal's electronic permittivity, and is half way between at 0.4 Å.", "A charge of +1 isn't counted, since its last carriers may belong to the host, and stay near the defect only in so small a cell. But it may be a real state of the defect.", "As the Fermi level rises through the gap, the defect's charge seems to go from +1 to 0. (+1/0) isn't settled, and came out 0.52 eV above the valence-band top and 3.38 eV below the conduction-band bottom. No negative state was found to be stable in the gap.", "Counting from the valence-band top, the study from r²SCAN+rVV10's energies, in HSE06's gap of 2.6 eV, has no level in the gap.", "At a charge of 0, one O atom nearby moves 1.3 Å, into the empty site, and then has 2 C at 1.35 to 1.39 Å. At a charge of +1, with one unpaired electron and 46% of the atoms' spin on three C, one O atom nearby moves 1.4 Å, into the empty site, and then has 2 C at 1.35 to 1.40 Å.", "At a charge of 0, DD-RSH-CAM leaves a force of 1.4 eV/Å, net of any in the perfect cell, on an atom, so that state might gain up to some tenths of an eV by relaxing.", "The remaining notes are on the crystal's structure and ground state.", "Its volume ends 9% smaller and its cell's b ends 7% shorter than in the measured structure from which it began. The calculation leaves out thermal and zero-point expansion."], "on_the_method": {"known_error": "This sort of defect wasn't checked systematically, but donors' levels deeper than 0.1 eV were 0.4 eV from measured ones on average, and anion vacancies' 0.2 eV."}}, "run_times": {"this_property": ["Our DFT code, r²SCAN DFPT permittivity and Born charges with their ground state (48 atoms, 36 k-points, further k-points of its own for the field's response): 32 s on 16 vCPUs (Intel Xeon).", "Our DFT code, RPA@r²SCAN dielectric matrix at one q-point with its ground state (48 atoms, 2 k-points, 1,838 empty bands, 150 eV screening cutoff): 91 s on 16 vCPUs (Intel Xeon).", "Our DFT code, DD-RSH-CAM single point (48 atoms, 24 k-points): 4.0 min on 16 vCPUs (Intel Xeon).", "Our DFT code, DD-RSH-CAM's screened stand-in single point with band energies (48 atoms, 24 k-points, bands at 2 k-points): 4.3 min on 16 vCPUs (Intel Xeon).", "Our DFT code, r²SCAN single point, 2 runs (48 atoms): 10 s (24 k-points) and 17 s (90 k-points) on 16 vCPUs (Intel Xeon).", "Our DFT code, r²SCAN single point with band energies, 3 runs (48 atoms): from 15 s (48 k-points, bands at 4 k-points) to 19 s (24 k-points, bands at 76 k-points) on 16 vCPUs, summing to 52 s.", "Our DFT code, HSE06 single point with band energies (48 atoms, 24 k-points, bands at 2 k-points): 8.4 min on 16 vCPUs (Intel Xeon).", "Our DFT code, r²SCAN DFPT Γ-point phonons, permittivity and Born charges with their ground state (48 atoms, 36 k-points, further k-points of its own for the field's response): 3.9 min on 16 vCPUs (Intel Xeon).", "pydefect, finite-size charge corrections, 12 runs: 2 s each on 4 vCPUs, summing to 24 s.", "Its runs, timed or not, include those on the perfect crystal, and the semilocal search for the defect's structures."]}}